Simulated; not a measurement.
{"formula": "Li4TaVO6", "space_group": "C2", "property": "electric field gradients and quadrupole couplings", "method": {"name": "r²SCAN+U (U = 1 eV on V)", "program": "dft", "known_error": "In our tests on 74 crystals, none a known magnet or with a U, 83 quadrupole couplings lay typically 10% from the measured ones, but small ones can be far off, and in four salts with nearly degenerate d orbitals Fe's Mössbauer splittings were mostly 1.6 to 3 times too large."}, "notes": ["The gradients are for atoms at rest. Vzz is the tensor's principal value of largest size. A coupling is the size of eQVzz/h, for the isotope's tabulated quadrupole moment Q (Stone, IAEA, INDC(NDS)-0833, 2021). A site's number counts its element's sites in the structure's order.", "Spin–orbit coupling is left out, which can move the gradients at and beside Ta. In our tests it moved some heavy elements' by next to nothing, and Bi's in Bi₂Se₃ by over half.", "The gradients are those of the magnetic state, whose order, uneven filling of the orbitals or slight distortion can give a site a gradient or an asymmetry that the structure's symmetry forbids. Where it makes a site's atoms differ, the largest is given. An NQR line leaves out the hyperfine field of that order, which would split it.", "The remaining notes are on the crystal's structure and ground state.", "In our tests on oxides, the gap in r²SCAN with a U missed measured ones by 0.5 eV on average, and was about as often too wide as too narrow.", "r²SCAN+U can choose the wrong magnetic order, or give one to a crystal that really has none."], "caution": "Some of these results are doubtful; see the notes after them.", "structure": {"cell": {"a": 5.16, "b": 8.843, "c": 5.142, "beta": 110.22}, "sites": [["Li", "2a", 0, 0, 0], ["Li", "2a", 0, 0.3162, 0], ["Li", "2a", 0, 0.6737, 0], ["Li", "2b", 0, 0.1608, 0.5], ["Ta", "2b", 0, 0.4906, 0.5], ["V", "2b", 0, 0.8307, 0.5], ["O", "4c", 0.2244, 0.6601, 0.7302], ["O", "4c", 0.246, 0.4858, 0.2718], ["O", "4c", 0.2459, 0.3382, 0.738]], "relaxed_in": "r²SCAN+U (U = 1 eV on V)", "starting_structure": "a calculated one from the Open Quantum Materials Database"}, "values": {"sites": {"Li1": {"Vzz_1e21_V_per_m2": 0.059, "asymmetry": 0.82, "isotope": "7Li", "quadrupole_coupling_size_MHz": 0.057, "highest_NQR_line_MHz": 0.032}, "Li2": {"Vzz_1e21_V_per_m2": 0.046, "asymmetry": 0.16, "isotope": "7Li", "quadrupole_coupling_size_MHz": 0.044, "highest_NQR_line_MHz": 0.022}, "Li3": {"Vzz_1e21_V_per_m2": -0.053, "asymmetry": 0.48, "isotope": "7Li", "quadrupole_coupling_size_MHz": 0.052, "highest_NQR_line_MHz": 0.027}, "Li4": {"Vzz_1e21_V_per_m2": -0.041, "asymmetry": 0.01, "isotope": "7Li", "quadrupole_coupling_size_MHz": 0.039, "highest_NQR_line_MHz": 0.02}, "Ta": {"Vzz_1e21_V_per_m2": 6.74, "asymmetry": 0.22, "isotope": "181Ta", "quadrupole_coupling_size_MHz": 516, "highest_NQR_line_MHz": 110}, "V": {"Vzz_1e21_V_per_m2": -7.66, "asymmetry": 0.08, "Vzz_axis": "towards a neighbouring O", "isotope": "51V", "quadrupole_coupling_size_MHz": 9.63, "highest_NQR_line_MHz": 2.06}, "O1": {"Vzz_1e21_V_per_m2": 1.74, "asymmetry": 0.96, "isotope": "17O", "quadrupole_coupling_size_MHz": 1.08, "highest_NQR_line_MHz": 0.287}, "O2": {"Vzz_1e21_V_per_m2": 1.67, "asymmetry": 0.95, "isotope": "17O", "quadrupole_coupling_size_MHz": 1.03, "highest_NQR_line_MHz": 0.275}, "O3": {"Vzz_1e21_V_per_m2": 2.48, "asymmetry": 0.44, "isotope": "17O", "quadrupole_coupling_size_MHz": 1.54, "highest_NQR_line_MHz": 0.445}}}, "ground_state": {"method": "r²SCAN+U", "program": "dft", "energy_above_hull_meV_per_atom": 11, "magnetic_order": "antiferromagnetic"}, "notes_on_the_results": {"notes": ["By Löwdin's projections, V's d orbitals hold 3.34 electrons, and dxy + dx²−y² − (dxz + dyz)/2 − dz² is −0.70, with z along the axis of Vzz. These counts move charge from anions to cations, so they compare only between sites with like neighbours, and to about 0.03 electron. A positive imbalance makes Vzz more positive, but uneven p orbitals, which aren't counted, often outweigh it.", "Where the asymmetry is near 1, Vzz's sign and axis say little.", "The remaining notes are on the crystal's structure and ground state.", "The electrons with a U may settle in several states, and this is the lowest that a search found in this cell."]}, "run_times": {"this_property": ["r²SCAN+U single point with electric field gradients (24 atoms, 224 k-points, spin-polarised): 2.0 min on 16 vCPUs (Intel Xeon).", "r²SCAN+U single point (24 atoms, 224 k-points, spin-polarised): 98 s on 16 vCPUs (AMD EPYC).", "Together these used 59 vCPU-minutes."]}}